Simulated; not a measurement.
{"formula": "Pd2RuF8", "space_group": "C2/m", "property": "effective masses", "method": {"name": "r²SCAN without spin–orbit coupling or phonons, as the bare bands' conductivity masses, averaged over each edge's carriers at 300 K", "program": "The DFT code and BoltzTraP2 26.3.1"}, "notes": ["A carrier's mass is the harmonic mean over directions.", "The distance to the next band is the least at one k-point, among the states within 0.1 eV of the edge.", "The moments are held in their order, which a real crystal may have lost at 300 K. Another order, even of nearly the same energy, can halve or double a heavy mass.", "Values are capped at 50 mₑ. A heavier mass is only rough, and the interpolation's noise can make it far too light.", "The remaining notes are on the crystal's structure and ground state.", "r²SCAN can choose the wrong magnetic order, or give one to a crystal that really has none."], "caution": "Some of these results are doubtful; see the notes after them.", "values": {"electron_mass_mₑ": 34, "electron_masses_by_direction_mₑ": {"along b": 15, "at 31° from c": "over 50", "at 9° from [101]": "over 50"}, "electron_density_of_states_mass_mₑ": 23, "effective_density_of_conduction_states_at_300_K_per_cm3": 2.7e+21, "distance_to_the_next_conduction_band_of_its_spin_eV": 0.0, "hole_mass_mₑ": 2.2, "hole_masses_by_direction_mₑ": {"along b": 0.73, "at 14° from the normal to the ab plane": "over 50", "at 14° from a": "over 50"}, "hole_density_of_states_mass_mₑ": 10, "effective_density_of_valence_states_at_300_K_per_cm3": 8.3e+20, "distance_to_the_next_valence_band_of_its_spin_eV": 0.63}, "structure": {"cell": {"a": 9.386, "b": 7.006, "c": 4.427, "beta": 94.41}, "sites": [["Pd", "4i", 0.3752, 0, 0.7544], ["Ru", "2a", 0, 0, 0], ["F", "4i", 0.1426, 0, 0.7249], ["F", "4i", 0.3957, 0, 0.2553], ["F", "8j", 0.1128, 0.193, 0.227]], "relaxed_in": "r²SCAN", "starting_structure": "a calculated one from the Alexandria database"}, "ground_state": {"method": "r²SCAN", "program": "dft", "energy_above_hull_meV_per_atom": 42, "magnetic_order": "antiferromagnetic"}, "notes_on_the_results": {"notes": ["Electrons: 15.2 mₑ along b, 65 at 31° from c and 140 at 9° from [101], with a harmonic mean of 34.0. Their density-of-states mass, with all bands and valleys, is 22.6 mₑ. At the edge's own wavevector, the next band of its spin lies 0.07 eV higher. Among the states within 0.1 eV of the edge, that vertical distance falls to zero.", "Holes: 0.73 mₑ along b, 820 at 14° from the normal to the ab plane and 1200 at 14° from a, with a harmonic mean of 2.20. Their density-of-states mass, with all bands and valleys, is 10.3 mₑ. At the edge's own wavevector, the next band of its spin lies 0.87 eV lower. Among the states within 0.1 eV of the edge, that vertical distance falls to about 0.63 eV.", "The gap of these bands, 0.68 eV, is well under HSE06's, 2.48, so their edges may be other states than the real ones, or have other shapes.", "The magnetic cell is twice as large as the crystal's primitive cell. That folds the bands, so the next band can be the same one, brought from another wavevector.", "The remaining notes are on the crystal's structure and ground state.", "Without a U, the gap in r²SCAN of a compound with moments on an open d shell can be several times too narrow.", "The ground state leaves out spin–orbit coupling, which is strong on Ru, and can change or remove the moments, and with them the order and any gap."], "on_the_method": {"known_error": "We have no test on magnets or on bands as narrow as its electrons', whose masses depend strongly on the functional, and whose real carriers often hop as small polarons."}}, "run_times": {"this_property": ["r²SCAN single point with band energies, 6 runs (22 atoms, 144 k-points, spin-polarised): from 19 s (bands at 1 k-point) to 86 s (bands at 320 k-points) on 16 vCPUs (AMD EPYC), summing to 4.8 min.", "BoltzTraP2, band interpolation and Boltzmann transport (22 atoms, 12 bands, 526 irreducible k-points): 8 s on 4 vCPUs (AMD EPYC).", "Together these used 78 vCPU-minutes."]}}